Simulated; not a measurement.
{"property": "hyperfine couplings of a paramagnetic defect, as ESR and ENDOR would see them", "host": "polar orthorhombic HfO₂", "formula": "HfO2", "defect": "Sc on a site of Hf next to a vacancy of O", "symbol": "Sc_Hf–v_O", "charge": 0, "spin_S": "1/2", "lies_on": "site 1 of O's 2 kinds (3 Hf at a mean 2.10 Å in the crystal)", "method": "Every coupling is calculated by DFT, and not measured, in the plane-wave PAW program VASP 6.6.1 (a patched build), with the tensors as in Szász, Hornos, Marsman and Gali (Phys. Rev. B 88, 075202). Each is under its method's name: the screened hybrid HSE06; DD-PBE0, an unscreened hybrid with a share of 1/ε∞ = 0.212 of exact exchange (with ε∞ from r²SCAN in our DFT code); the meta-GGA r²SCAN; or the GGA PBEsol. With less exact exchange a trapped carrier tends to spread further. The cell has 144 sites, on r²SCAN's lattice from our DFT code, with the Γ point alone, a cutoff of 400 eV and the PAW files Hf_sv, O and Sc_sv. The starting structure and the spin came from an earlier search over sites, shapes and spins, in r²SCAN and HSE06 in our DFT code. HSE06 relaxed it at that spin, aiming at forces under 0.05 eV/Å. Each method was then made self-consistent at that one structure and spin, from HSE06's orbitals. The contact term includes VASP's perturbative term for the core's polarisation at O and Sc, which VASP finds with a GGA's potential in every method. It leaves out the frozen core's polarisation at Hf. No quadrupole coupling is given for Hf, as the field gradient there depends too much on the PAW file or on spin–orbit coupling. The calculation is scalar-relativistic, with no spin–orbit coupling, and so has no g shift and no orbital term. It has no vibrations either. Nuclear spins, moments and abundances are from EasySpin's table, after Stone (IAEA INDC(NDS)-0658 and 0650).", "lab_check": "Couplings of a host's own d metal, or of a guest like it, with spin in its d shell are hardly checked, and may be as poor as those of other transition metals. For transition-metal guests' own nuclei, the method missed its check against 28 measured couplings: HSE06's median error in a coupling's size was 39%, with 8 within 30%. DD-PBE0's was 39%, r²SCAN's 51% and PBEsol's 48%. Even the 16 d³ and d⁵ ions of V to Fe, which have little orbital moment, were all too small in size in HSE06, by 30 to 57%. The 5 d⁷ and d⁸ ions of Co, Ni and Cu, whose orbital term is left out, were all too large, by 15 to 216%. For nuclei other than transition-metal guests' own, the method passed its check against 73 measured couplings of 45 centres: HSE06's median error in a coupling's size was 7%, with 65 within 30%. DD-PBE0's was 7%, r²SCAN's 10% and PBEsol's 19%. HSE06's median error in 16 measured quadrupole couplings' sizes was 8%, and 58 of 71 centres had the point group of their source's model. Signs weren't checked, and many of the measured values were read from abstracts or from others' tables. Another 8 measured centres have no finished calculation.", "known_error": "In tests in HSE06 on a few centres, the largest coupling of the atom with the most spin changed by up to 7% in a cell twice as large (5 centres, in SiC, AlN, Si₃N₄ and HfO₂), by up to 3% with a higher cutoff and finer grids (9 centres), and by under 1% when relaxed further (10). In the first two of those tests, weaker couplings changed by up to 11% and 6%. All of those were at the Γ point. For five more centres in smaller cells of InGaZnO₄, In₂O₃ and ZnO, three of them at a mean-value point, the higher cutoff and finer grids changed none by over 4%. In narrower gaps the spin reaches further, and the errors are larger: for Se⁺ in Si, in PBEsol, 512 sites on a mesh changed the nearest Si's coupling by about 20%, and a weaker one by over a factor of two. Each PAW file was tested on a few small radicals or free ions, against all-electron X2C in PySCF in the same functional, with the coupling's operator by our own code. Each isotope below has VASP's error in a for the worst test with s-like spin, and for the worst with pure p or d spin, whose a comes from polarisation alone, where there was such a test. Those errors are percentages of the all-electron HSE06 value, and a positive one lies on the side away from zero. With p or d spin, much of r²SCAN's and PBEsol's difference from HSE06 in a is this error in the core's treatment, so b and the atoms' spins compare the functionals more fairly. The field gradients weren't tested in that way. Quadrupole couplings of B, Zn, Ga, Ge and In may be somewhat off. Searching 61 defects again, with three times the random moves, found a lower state at 7 of their 183 stable charges (4%).", "definitions": "Couplings are for H = S·A·I, with the state's whole spin S, and include the sign of the isotope's magnetic moment. The isotropic part a is the contact term. The axial part b is half of the dipolar principal value of largest size, so an axial tensor has a + 2b along its axis and a − b across it. At g = 2, 28.0 MHz splits a line by 1 mT. Vzz is the electric field gradient's principal value of largest size, and η is |Vxx − Vyy|/|Vzz|. In the methods other than HSE06, b and Vzz are from the principal values whose axes lie nearest to HSE06's. An atom's spin is the net spin, in electrons, of all the space that is nearer to it than to any other atom, so a vacancy's is shared among its neighbours. The parts by angular momentum are those within its PAW sphere, which misses much of a diffuse orbital and can take in some of a neighbour's. Places are in Å from the defect's middle. They and the axes are in the Cartesian frame of the primitive cell below. A small v is a vacancy.", "notes": ["Spin lies in the d shell of Hf. Except in high-spin d⁵ and octahedral d³, the missing orbital term can change its couplings by up to a factor of three, or even their sign.", "In the search for starts this host's cell held electrons even around isovalent Zr, so a weakly held electron may be partly the host's own."], "structure_in_HSE06": {"in_words": "One Sc lies on a 7-fold site of Hf, with 6 O at 2.11 to 2.28 Å. A 3-fold site of O is empty, 2.15 Å from the Sc.", "atoms_as_element_x_y_z_spin": ["Sc 0.46 -0.89 0.39 0.21", "O -1.00 -1.81 1.61 0.00", "O 2.08 0.24 -0.43 0.04", "O 1.65 -2.19 1.61 0.00", "O 0.96 0.20 2.17 0.01", "O 1.51 -2.22 -0.95 0.00", "Hf 0.10 1.93 -2.29 0.21", "Hf -2.30 1.92 0.38 0.17", "O -1.16 -1.78 -0.96 0.03", "O -1.18 3.10 -0.95 0.07", "O -3.02 0.20 -0.39 0.04", "O -1.66 0.87 2.10 0.04", "O 1.42 2.86 -0.95 0.03", "O -1.65 0.90 -2.91 0.03"]}, "spin_on_all_atoms_by_element": {"HSE06": {"Hf": 0.42, "O": 0.36, "Sc": 0.21}, "DD-PBE0": {"Hf": 0.42, "O": 0.36, "Sc": 0.22}, "r²SCAN": {"Hf": 0.42, "O": 0.36, "Sc": 0.22}, "PBEsol": {"Hf": 0.42, "O": 0.36, "Sc": 0.21}}, "isotopes": {"⁴⁵Sc": {"I": "7/2", "γ/2π_MHz/T": 10.359, "Q_barn": -0.22, "natural_abundance_percent": 100.0, "tests_on_radicals": {"with pure d spin": {"all_electron_a_in_HSE06_MHz": -230, "VASP's_error_percent": {"HSE06": 3, "r²SCAN": -24, "PBEsol": 4}}, "with s-like spin": {"all_electron_a_in_HSE06_MHz": 1569, "VASP's_error_percent": {"HSE06": -4, "r²SCAN": 1, "PBEsol": -4}}, "VASP's_error_in_b_in_HSE06_percent": 13}}, "¹⁷⁷Hf": {"I": "7/2", "γ/2π_MHz/T": 1.728, "Q_barn": 3.37, "natural_abundance_percent": 18.6, "tests_on_radicals": {"with pure d spin": "none", "with s-like spin": {"all_electron_a_in_HSE06_MHz": 511, "VASP's_error_percent": {"HSE06": 10, "r²SCAN": 10, "PBEsol": 12}}, "VASP's_error_in_b_in_HSE06_percent": -7}}, "¹⁷O": {"I": "5/2", "γ/2π_MHz/T": -5.774, "Q_barn": -0.0256, "natural_abundance_percent": 0.038, "tests_on_radicals": {"with s-like spin": {"all_electron_a_in_HSE06_MHz": -275, "VASP's_error_percent": {"HSE06": 3, "r²SCAN": 15, "PBEsol": 6}}, "with pure p spin": {"all_electron_a_in_HSE06_MHz": -58.8, "VASP's_error_percent": {"HSE06": 5, "r²SCAN": 69, "PBEsol": 19}}, "VASP's_error_in_b_in_HSE06_percent": 2}}}, "about_the_shells": "No symmetry was imposed on the runs. The approximate point group has those of the crystal's operations that keep the nearby atoms within 0.07 Å (0.2 Å in a flexible network, if its bonds match), and the main spins and their couplings within 15%, in HSE06 or on a mesh if one was run. Spins and tensors are averaged over it, since the supercell and its k-point often have less symmetry than the defect. Where they split like nuclei by more than that, the group found is too low. A shell is the nuclei of one element that lie about as far from the defect's middle and whose principal values match within about 5% of the largest, by symmetry or by chance. Its values are their mean, and its place, neighbours and axis are those of one of them. Only the defect's own atoms, those with the most spin and the most strongly coupled are given, and none that lies nearly as close to the defect's image in the next cell. The values are for one frozen structure, whose spin can be gathered on fewer atoms than ESR finds. A real centre that hops or tunnels between like distortions shows their average, and one on another of the host's sites may differ.", "approximate_point_group": "C1", "shells": [{"nucleus": "⁴⁵Sc", "count": 1, "role": "the defect's own and the one with the most spin in HSE06", "place_Å": "0.46 -0.89 0.39", "neighbours": "6 O at 2.11 to 2.28 Å", "spin_on_each_atom": {"HSE06": 0.215, "DD-PBE0": 0.215, "r²SCAN": 0.217, "PBEsol": 0.212}, "spin_in_its_sphere_in_HSE06": {"s": 0.011, "p": 0.014, "d": 0.07}, "isotropic_a_MHz": {"HSE06": 106, "DD-PBE0": 106, "r²SCAN": 119, "PBEsol": 103}, "core's_part_of_a_in_HSE06_MHz": -12.8, "axial_b_MHz": {"HSE06": 13.7, "DD-PBE0": 13.8, "r²SCAN": 14.0, "PBEsol": 13.6}, "principal_values_in_HSE06_MHz": [133, 94.3, 90.4], "axis_of_b_in_HSE06": "-0.53 0.78 -0.33", "quadrupole_coupling_eQVzz/h_MHz": {"HSE06": -24.3, "DD-PBE0": -24.2, "r²SCAN": -24.7, "PBEsol": -23.6}, "η_in_HSE06": 0.66}, {"nucleus": "¹⁷⁷Hf", "count": 1, "place_Å": "0.10 1.93 -2.29", "from_the_nearest_atom_with_the_most_spin_Å": 3.9, "neighbours": "6 O at 2.03 to 2.19 Å", "spin_on_each_atom": {"HSE06": 0.213, "DD-PBE0": 0.211, "r²SCAN": 0.213, "PBEsol": 0.204}, "spin_in_its_sphere_in_HSE06": {"s": 0.004, "p": 0.006, "d": 0.088}, "isotropic_a_MHz": {"HSE06": 122, "DD-PBE0": 122, "r²SCAN": 124, "PBEsol": 127}, "axial_b_MHz": {"HSE06": 8.92, "DD-PBE0": 9.01, "r²SCAN": 8.37, "PBEsol": 8.94}, "principal_values_in_HSE06_MHz": [140, 114, 112], "axis_of_b_in_HSE06": "-0.11 -0.68 0.73"}, {"nucleus": "¹⁷⁷Hf", "count": 1, "place_Å": "-2.30 1.92 0.38", "from_the_nearest_atom_with_the_most_spin_Å": 3.93, "neighbours": "6 O at 2.01 to 2.22 Å", "spin_on_each_atom": {"HSE06": 0.173, "DD-PBE0": 0.172, "r²SCAN": 0.17, "PBEsol": 0.165}, "spin_in_its_sphere_in_HSE06": {"s": 0.002, "p": 0.006, "d": 0.061}, "isotropic_a_MHz": {"HSE06": 74.5, "DD-PBE0": 74.2, "r²SCAN": 74.3, "PBEsol": 77.3}, "axial_b_MHz": {"HSE06": 9.09, "DD-PBE0": 9.16, "r²SCAN": 8.78, "PBEsol": 9.15}, "principal_values_in_HSE06_MHz": [92.7, 66.5, 64.3], "axis_of_b_in_HSE06": "0.77 -0.54 -0.33"}, {"nucleus": "¹⁷O", "count": 1, "place_Å": "-1.18 3.10 -0.95", "from_the_nearest_atom_with_the_most_spin_Å": 4.51, "neighbours": "4 Hf at 2.10 to 2.33 Å", "spin_on_each_atom": {"HSE06": 0.069, "DD-PBE0": 0.069, "r²SCAN": 0.068, "PBEsol": 0.065}, "spin_in_its_sphere_in_HSE06": {"s": 0.002, "p": 0.017}, "isotropic_a_MHz": {"HSE06": -14.8, "DD-PBE0": -14.6, "r²SCAN": -17.4, "PBEsol": -12.4}, "core's_part_of_a_in_HSE06_MHz": 2.81, "axial_b_MHz": {"HSE06": -4.29, "DD-PBE0": -4.3, "r²SCAN": -4.61, "PBEsol": -3.92}, "principal_values_in_HSE06_MHz": [-23.4, -10.6, -10.5], "axis_of_b_in_HSE06": "-0.49 0.81 -0.31", "quadrupole_coupling_eQVzz/h_MHz": {"HSE06": -0.99, "DD-PBE0": -1.0, "r²SCAN": -1.08, "PBEsol": -0.98}, "η_in_HSE06": 0.95}, {"nucleus": "¹⁷⁷Hf", "count": 1, "place_Å": "-2.56 4.22 -2.19", "from_the_nearest_atom_with_the_most_spin_Å": 6.47, "neighbours": "7 O at 2.04 to 2.26 Å", "spin_on_each_atom": {"HSE06": 0.005, "DD-PBE0": 0.005, "r²SCAN": 0.006, "PBEsol": 0.007}, "spin_in_its_sphere_in_HSE06": {"d": 0.004}, "isotropic_a_MHz": {"HSE06": 18.7, "DD-PBE0": 19.1, "r²SCAN": 18.8, "PBEsol": 21.8}, "axial_b_MHz": {"HSE06": 0.52, "DD-PBE0": 0.53, "r²SCAN": 0.53, "PBEsol": 0.54}, "principal_values_in_HSE06_MHz": [19.7, 18.5, 17.9], "axis_of_b_in_HSE06": "0.83 -0.45 0.34"}, {"nucleus": "¹⁷O", "count": 1, "place_Å": "2.08 0.24 -0.43", "from_the_nearest_atom_with_the_most_spin_Å": 2.14, "neighbours": "2 Hf at 2.02 to 2.11 Å and 1 Sc at 2.14 Å", "spin_on_each_atom": {"HSE06": 0.04, "DD-PBE0": 0.04, "r²SCAN": 0.039, "PBEsol": 0.038}, "spin_in_its_sphere_in_HSE06": {"s": 0.001, "p": 0.012}, "isotropic_a_MHz": {"HSE06": -11.5, "DD-PBE0": -11.3, "r²SCAN": -12.6, "PBEsol": -9.17}, "core's_part_of_a_in_HSE06_MHz": 1.93, "axial_b_MHz": {"HSE06": -2.78, "DD-PBE0": -2.79, "r²SCAN": -3.14, "PBEsol": -2.43}, "principal_values_in_HSE06_MHz": [-17.1, -8.79, -8.66], "axis_of_b_in_HSE06": "0.85 -0.47 0.24", "quadrupole_coupling_eQVzz/h_MHz": {"HSE06": 0.98, "DD-PBE0": 0.94, "r²SCAN": 0.84, "PBEsol": 0.75}, "η_in_HSE06": 0.91}, {"nucleus": "¹⁷O", "count": 1, "place_Å": "-1.66 0.87 2.10", "from_the_nearest_atom_with_the_most_spin_Å": 3.24, "neighbours": "3 Hf at 2.05 to 2.13 Å", "spin_on_each_atom": {"HSE06": 0.043, "DD-PBE0": 0.043, "r²SCAN": 0.043, "PBEsol": 0.043}, "spin_in_its_sphere_in_HSE06": {"s": 0.001, "p": 0.015}, "isotropic_a_MHz": {"HSE06": -9.7, "DD-PBE0": -9.61, "r²SCAN": -11.5, "PBEsol": -8.36}, "core's_part_of_a_in_HSE06_MHz": 2.49, "axial_b_MHz": {"HSE06": -3.4, "DD-PBE0": -3.43, "r²SCAN": -3.78, "PBEsol": -3.15}, "principal_values_in_HSE06_MHz": [-16.5, -6.36, -6.25], "axis_of_b_in_HSE06": "0.70 -0.26 -0.66", "quadrupole_coupling_eQVzz/h_MHz": {"HSE06": 1.48, "DD-PBE0": 1.44, "r²SCAN": 1.34, "PBEsol": 1.22}, "η_in_HSE06": 0.67}, {"nucleus": "¹⁷O", "count": 1, "place_Å": "-3.62 2.88 1.60", "from_the_nearest_atom_with_the_most_spin_Å": 5.68, "neighbours": "4 Hf at 2.04 to 2.26 Å", "spin_on_each_atom": {"HSE06": 0.009, "DD-PBE0": 0.01, "r²SCAN": 0.01, "PBEsol": 0.011}, "spin_in_its_sphere_in_HSE06": {"s": 0.001, "p": 0.006}, "isotropic_a_MHz": {"HSE06": -10.0, "DD-PBE0": -9.97, "r²SCAN": -10.5, "PBEsol": -10.1}, "core's_part_of_a_in_HSE06_MHz": 0.99, "axial_b_MHz": {"HSE06": -1.51, "DD-PBE0": -1.53, "r²SCAN": -1.64, "PBEsol": -1.55}, "principal_values_in_HSE06_MHz": [-13.0, -8.52, -8.49], "axis_of_b_in_HSE06": "-0.48 0.54 0.69", "quadrupole_coupling_eQVzz/h_MHz": {"HSE06": -1.19, "DD-PBE0": -1.19, "r²SCAN": -1.2, "PBEsol": -1.14}, "η_in_HSE06": 0.44}], "agreement_between_methods": {"about": "Each is against HSE06. The overlap is 1 − Σ|s − s′|/Σ(|s| + |s′|) over all atoms, and is 1 where their spins are the same. The counts and the mean are over the shells above that have a principal value of 5 MHz or more in HSE06, and the mean is of the changes' sizes, in the principal value whose axis lies nearest to that of HSE06's largest. DD-PBE0 has nearly HSE06's share of exact exchange in this host, so their agreement is little test.", "DD-PBE0": {"overlap_of_the_atoms'_spins": 1.0, "shells_with_the_same_sign_of_a": "8 of 8", "same_strongest_shell": true, "mean_change_in_the_largest_principal_value_percent": 1}, "r²SCAN": {"overlap_of_the_atoms'_spins": 0.99, "shells_with_the_same_sign_of_a": "8 of 8", "same_strongest_shell": false, "mean_change_in_the_largest_principal_value_percent": 7}, "PBEsol": {"overlap_of_the_atoms'_spins": 0.97, "shells_with_the_same_sign_of_a": "8 of 8", "same_strongest_shell": true, "mean_change_in_the_largest_principal_value_percent": 9}}, "host_crystal": {"space_group": "Pca2_1", "primitive_cell_Å": ["0.0000 5.0301 0.0000", "0.0000 0.0000 5.0588", "5.2461 0.0000 0.0000"], "supercell_matrix": [[-2, 1, -1], [1, -2, -1], [-1, -2, 1]], "nearest_image_Å": 12.4}, "run_times": ["a rough start in PBEsol or PBEsol+U, an HSE06 relaxation, and the couplings in HSE06 and then in the three other methods, in VASP (143 atoms): 9,690 s on 16 vCPUs (AMD EPYC)."]}